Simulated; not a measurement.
{"subject": "Segregation of Si to the coincidence interface of Mo(110) with N-terminated WC-type TaN(0001)", "series": ["Guests at the coincidence interface of Mo(110) with N-terminated WC-type TaN(0001), in which the guest changes", "Si at the interfaces of Mo (bcc), in which the other material or the faces that meet changes"], "method": "Plane-wave PAW r²SCAN, at a cutoff of 510 eV, with no spin–orbit coupling, zero-point energy or entropy. The periodic cell has 187 sites and one guest for every 1.05 nm² of the interface, 7.7 Å from its images. Its size is fixed, and its second interface, whose atoms are held, is 12.6 Å away across the Mo. The learned potential PET-MAD proposed forms at the interface from 106 starts. r²SCAN relaxed 11 of those forms, mostly the likeliest to be lowest. The perfect crystal, in a cell of 128 sites, was searched likewise. The starts had the guest both on sites and in holes, and an atom that it replaces goes to the perfect crystal. A guest beside a vacancy wasn't tried, and a large one may lie lower there. Nor was it tried on the sites of the TaN or inside that, where it may lie lower. Relaxations ran to 0.015 eV/Å, looser than the program's default, on 3 k-points with a Gaussian smearing of 0.25 eV. Each energy is a single point on 24 k-points, at a smearing of 0.15 eV, with a search for lower electronic states, extrapolated to no smearing. In those the program solves a few k-points and interpolates to the rest, which isn't its default, and the search's trials take a coarser mesh. The other cells' meshes are about as dense. The other methods are such single points on r²SCAN's lowest structures, scaled to their own volume of Mo: PBEsol (480 eV, lengths × 0.9932) and RPBE (480 eV, lengths × 1.008). Neighbours are an element's atoms up to 1.25 times as far as its nearest. A segregation energy is a form's energy less that of the guest's lowest form in the perfect crystal, so a negative one means that the interface binds it. Whether the guest would dissolve or precipitate isn't tested.", "known_errors": "In our tests on 6 cases at interfaces, twice the area moved the lowest segregation energy by 0.04 eV on average (8% of the mean size, and at most 0.11 eV), and the change in the work of separation by 0.07 eV on average (8% of the mean size, and at most 0.18 eV). Harder searches on other potentials found a form over 0.05 eV lower, in the bulk or at the interface, in none of 20 random cases, and on the faces in 4 of 20. None of those tests had a compound wire or SiO2. ", "lab_check": "Too few measurements could be compared to pass or fail our segregation energies at interfaces. Against the only one, a loosely measured enthalpy at Al's interface with Al₂O₃, r²SCAN bound the guest too weakly, by 57% of the measured size.", "clean_interface": {"method": "r²SCAN", "surface_cells_of_wire_and_partner": [15, 14], "angle_between_their_shortest_lattice_vectors_deg": 0.4, "wire_strain_percent": 0, "partner_principal_strains_percent": [1.4, -0.7], "wire_thickness_A": 12.6, "partner_thickness_A": 10.1, "wire_atoms_in_a_full_layer": 15, "wire_atoms_added_at_the_interface": -1, "wires_outer_layers": [{"atoms": 14, "spacing_from_the_partners_first_layer_A": 1.42}], "pairs_across_the_interface": {"Mo-N": {"shortest_A": 2.14, "within_2.7_A": {"pairs_per_nm2": 39.9, "mean_A": 2.22}}, "Mo-Ta": {"shortest_A": 2.81, "within_3.89_A": {"pairs_per_nm2": 13.3, "mean_A": 2.83}}}, "work_of_separation_J_m2": 5.68, "parted_face": "The faces keep the interface's own arrangement or number of atoms, so they aren't both perfect.", "work_of_adhesion_against_a_perfect_face_J_m2": 5.22, "work_of_parting_one_layer_within_the_wire_J_m2": 5.94, "found_by": "learned potentials' searches over translations and the number of the wire's atoms, with the lowest forms relaxed in r²SCAN. The orientation and termination were chosen, and the interface was kept sharp."}, "in_the_perfect_crystal": [{"form": "in place of Mo", "r²SCAN": {"site_without_the_guest": {"neighbours": "14 Mo at a mean 2.91 Å", "Voronoi_volume_A3": 15.6}, "guest_to_neighbours_A": {"Mo": [2.73, 2.74, 2.74, 2.74, 2.74, 2.74, 2.74, 2.74, 3.11, 3.11, 3.11, 3.11, 3.11, 3.11]}, "guest_Voronoi_volume_A3": 15.6, "largest_move_of_the_host_A": 0.04, "guest_Bader_charge_e": -0.56}}], "at_the_interface": [{"form": "in place of Mo, 3.1 Å from the plane", "such_places_per_nm2": 0.95, "r²SCAN": {"site_without_the_guest": {"neighbours": "13 Mo at a mean 2.90 Å", "Voronoi_volume_A3": 15.9}, "guest_to_neighbours_A": {"Mo": [2.63, 2.63, 2.65, 2.67, 2.67, 2.76, 2.79, 2.99, 3.02, 3.07, 3.1, 3.12]}, "guest_Voronoi_volume_A3": 15.6, "largest_move_of_the_host_A": 0.07, "guest_Bader_charge_e": -0.58, "segregation_energy_eV": -0.29}}, {"form": "in place of Mo, 3.0 Å from the plane", "such_places_per_nm2": 0.95, "r²SCAN": {"site_without_the_guest": {"neighbours": "13 Mo at a mean 2.91 Å", "Voronoi_volume_A3": 16.1}, "guest_to_neighbours_A": {"Mo": [2.65, 2.66, 2.66, 2.68, 2.69, 2.75, 2.77, 2.93, 3.06, 3.07, 3.15, 3.16, 3.31]}, "guest_Voronoi_volume_A3": 15.8, "largest_move_of_the_host_A": 0.12, "guest_Bader_charge_e": -0.58, "segregation_energy_eV": -0.27}}, {"form": "in place of Mo, 3.0 Å from the plane", "such_places_per_nm2": 0.95, "r²SCAN": {"site_without_the_guest": {"neighbours": "13 Mo at a mean 2.90 Å", "Voronoi_volume_A3": 15.9}, "guest_to_neighbours_A": {"Mo": [2.62, 2.62, 2.66, 2.66, 2.67, 2.76, 2.81, 3.0, 3.0, 3.06, 3.09, 3.12]}, "guest_Voronoi_volume_A3": 15.6, "largest_move_of_the_host_A": 0.17, "guest_Bader_charge_e": -0.59, "segregation_energy_eV": -0.2}}, {"form": "in place of Mo, 3.0 Å from the plane (the roomiest site)", "such_places_per_nm2": 0.95, "r²SCAN": {"site_without_the_guest": {"neighbours": "13 Mo at a mean 2.92 Å", "Voronoi_volume_A3": 16.3}, "guest_to_neighbours_A": {"Mo": [2.66, 2.67, 2.69, 2.69, 2.71, 2.74, 2.74, 2.85, 3.07, 3.09, 3.19, 3.26, 3.26]}, "guest_Voronoi_volume_A3": 15.9, "largest_move_of_the_host_A": 0.18, "guest_Bader_charge_e": -0.57, "segregation_energy_eV": -0.14}}, {"form": "in place of Mo, 3.0 Å from the plane", "such_places_per_nm2": 0.95, "r²SCAN": {"site_without_the_guest": {"neighbours": "13 Mo at a mean 2.88 Å", "Voronoi_volume_A3": 15.8}, "guest_to_neighbours_A": {"Mo": [2.67, 2.67, 2.69, 2.73, 2.74, 2.76, 2.79, 2.82, 2.92, 3.05, 3.13, 3.13, 3.16]}, "guest_Voronoi_volume_A3": 15.6, "largest_move_of_the_host_A": 0.08, "guest_Bader_charge_e": -0.58, "segregation_energy_eV": -0.12}}, {"form": "in place of Mo, 3.0 Å from the plane", "such_places_per_nm2": 0.95, "r²SCAN": {"site_without_the_guest": {"neighbours": "13 Mo at a mean 2.88 Å", "Voronoi_volume_A3": 15.8}, "guest_to_neighbours_A": {"Mo": [2.67, 2.68, 2.69, 2.73, 2.76, 2.76, 2.78, 2.84, 2.88, 3.04, 3.12, 3.13, 3.13]}, "guest_Voronoi_volume_A3": 15.6, "largest_move_of_the_host_A": 0.08, "guest_Bader_charge_e": -0.59, "segregation_energy_eV": -0.1}}, {"form": "in place of Mo, 0.7 Å from the plane (the tightest site)", "such_places_per_nm2": 0.95, "r²SCAN": {"site_without_the_guest": {"neighbours": "3 N at a mean 2.22 Å, 10 Mo at a mean 2.95 Å and 1 Ta at a mean 2.83 Å", "Voronoi_volume_A3": 13.5}, "guest_off_that_site_A": 0.32, "guest_to_neighbours_A": {"N": [1.98, 2.34], "Mo": [2.6, 2.66, 2.68, 2.75, 2.86, 2.9, 3.02, 3.2, 3.2]}, "guest_Voronoi_volume_A3": 13.5, "largest_move_of_the_host_A": 0.1, "guest_Bader_charge_e": 0.54, "segregation_energy_eV": 1.77}}], "lowest_form": {"segregation_energy_eV": {"r²SCAN": -0.29, "PBEsol": -0.26, "RPBE": -0.28}, "agreement": "The methods agree on the sign. In r²SCAN, PBEsol and RPBE the interface binds the guest. They span 0.03 eV, or 10% of the largest."}, "cohesion": {"method": "The cell is parted between its two materials by 13 Å of vacuum, with a dipole correction, and relaxed. The change in the work of separation is the guest's energy on the faces less that in its lowest form at the interface (Rice and Wang's measure), so a positive one strengthens it and a negative one embrittles it. This is ideal brittle parting, with no plasticity, and it matters only as far as the guest gathers there. r²SCAN relaxed 9 of the potential's forms on the faces. Some places that would also draw an added Mo atom out of the perfect crystal aren't counted for an added guest. The two materials stay joined at the cell's second interface.", "lab_check": "This sort missed its lab check, of the sign of a guest's effect on adhesion. With the guest in the lowest form that counted on either face, r²SCAN (in some cases r²SCAN+rVV10) had the right sign in 12 of 13 cases where it lowers a measured adhesion, and in 6 of 11 where it raises one (3 of 11 before we found values on oxides' faces unsound, and stopped counting them). With the guest kept on the wire's face those were 9 of 13 and 9 of 11. Most of the measurements are loose, and a bare face can be far more reactive than a real one.", "doubts": ["Some of these results are doubtful; see the notes after them."], "with_the_guest_on_the_face_of_the_wire": {"form": "in place of Mo, 0.3 Å beneath the outermost plane of the face of Mo", "r²SCAN": {"site_without_the_guest": {"neighbours": "8 Mo at a mean 2.81 Å"}, "guest_to_neighbours_A": {"Mo": [2.57, 2.62, 2.67, 2.67, 2.68, 2.95, 2.96, 3.03]}, "largest_move_of_the_host_A": 0.18, "guest_Bader_charge_e": -0.66, "change_in_work_function_eV": -0.06, "segregation_energy_eV": -1.6}, "change_in_work_of_separation_eV_per_guest": {"r²SCAN": -1.31, "PBEsol": -1.15, "RPBE": -1.18}}, "with_the_guest_on_the_face_of_the_other_material": {"form": "added, 1.0 Å beyond the outermost plane of the face of TaN", "r²SCAN": {"guest_to_neighbours_A": {"N": [1.79, 1.79, 1.79]}, "largest_move_of_the_host_A": 0.24, "guest_Bader_charge_e": 2.19, "change_in_work_function_eV": -0.45}}, "notes_on_the_results": {"doubts": ["So its faces are metastable, and the value of a guest that disturbs them is unsure by up to about 1.5 eV."]}}, "structure": {"about": "The lowest form at the interface, relaxed in r²SCAN, in Å, from the guest outwards. The interface is normal to z.", "cell": [[0.0, 7.718, 0.0], [-13.643, 0.0, 0.0], [0.611, 1.803, 22.695]], "atoms": "Si 0.00 0.00 0.00; Mo 0.83 1.24 -2.17; Mo -1.24 -0.20 2.31; Mo -1.00 2.45 0.05; Mo 2.67 0.01 0.11; Mo 0.80 -2.55 0.06; Mo -1.00 -1.37 -2.18; Mo -2.79 -0.19 0.09; Mo 1.63 -1.02 2.29; Mo 1.70 -1.32 -2.13; Mo 0.71 1.83 2.36; Mo -1.88 1.17 -2.17; Mo 1.72 2.61 0.11; Mo -1.92 -2.75 0.07; Mo -0.27 -3.16 2.36; N -0.01 -1.38 3.73; N -1.00 1.43 3.76; Mo -2.26 2.61 2.37; Mo 3.54 1.24 -2.11; N 1.97 0.80 3.76; Mo 3.55 -2.59 0.13; Mo -3.72 2.37 0.05; Mo -0.09 -0.04 -4.42; Mo -0.09 -3.92 -2.17; Mo -3.71 -1.41 -2.15; Mo 3.62 1.33 2.34; Mo -3.24 -2.33 2.38; N -2.93 -0.70 3.75; Mo -4.22 0.46 2.36; Mo 2.63 -0.07 -4.36; Mo 4.45 -1.36 -2.11; N 2.93 -1.93 3.74; Mo 4.48 2.51 0.14; Mo 2.63 -3.91 -2.13; Mo -0.99 2.53 -4.40; Mo 0.82 -2.63 -4.40; Mo -2.81 -0.05 -4.39; Mo -4.63 1.17 -2.13; N 1.00 3.54 3.74; Mo -2.80 -3.97 -2.17; Ta -1.30 -0.23 5.16; Mo 4.59 -1.37 2.35; Mo 1.72 2.52 -4.38; Mo 2.67 4.01 2.34; Mo 5.39 -0.10 0.14; Mo -4.63 -2.77 0.06; Mo -1.90 -2.61 -4.40; Ta 1.63 -0.82 5.15; N -1.98 -3.50 3.78; Mo -5.53 -0.19 0.07; Ta 0.65 1.94 5.17; N -3.92 2.06 3.79; Ta -0.32 -3.00 5.17; Mo 3.52 -2.64 -4.33; N 4.90 0.32 3.78; Ta -2.28 2.55 5.18; Mo -3.70 2.49 -4.37; N 3.93 3.05 3.78; Ta 3.58 1.41 5.18; Mo -5.19 3.23 2.36; Ta -3.25 -2.40 5.19; Mo 4.44 2.48 -4.33; Ta -4.22 0.37 5.19; Mo 6.27 1.19 -2.11; N 0.01 -1.34 6.60; Mo -6.15 -1.75 2.36; N -4.88 -2.89 3.79; Mo 0.84 1.22 -6.66; N -0.97 1.42 6.61; Mo -0.98 -1.31 -6.66; Mo -6.43 2.39 0.11; Mo 5.35 -0.10 -4.30; Mo 6.31 -2.72 0.12; Mo -4.62 -2.66 -4.34; Mo -6.46 -1.39 -2.11; N 1.96 0.86 6.61; N -5.84 -0.15 3.79; Mo 5.36 -3.94 -2.11; Mo 6.51 0.96 2.36; Mo 1.74 -1.39 -6.64; Mo -5.53 -0.11 -4.34; Ta 4.56 -1.33 5.19; Mo -1.89 1.27 -6.67; Mo 5.55 3.66 2.36; Ta 2.61 4.15 5.17; Mo -5.54 -3.98 -2.13; N -2.92 -0.76 6.63; N 5.87 -2.40 3.79; N 2.93 -1.89 6.61; Mo 3.56 1.12 -6.59; N 0.98 3.61 6.60; Mo -0.07 -3.90 -6.66; Mo -3.73 -1.31 -6.65; N -3.90 2.00 6.64; Ta -5.20 3.13 5.20; Mo 4.44 -1.48 -6.52; Mo 6.28 -2.68 -4.31; N -1.94 4.19 6.62; Mo -6.45 2.47 -4.33; Ta -1.29 -0.24 8.05; Mo -4.66 1.23 -6.62; Mo 2.66 -4.00 -6.64; Mo -2.80 -3.88 -6.65; N 6.84 2.59 3.79; Ta 1.63 -0.79 8.04; N 4.89 0.33 6.64; Ta -6.17 -1.84 5.20; N 3.91 3.08 6.63; Ta 0.66 1.96 8.05; Ta 6.51 0.91 5.20; Ta 5.53 3.65 5.20; Ta -0.32 -3.00 8.04; Ta -2.27 2.53 8.06; N -4.87 -2.96 6.65; N -5.84 -0.20 6.66; Mo 0.01 0.04 -8.92; Ta 3.58 1.43 8.07; Ta -3.24 -2.43 8.07; Mo 6.27 1.14 -6.53; Ta -4.22 0.33 8.09; N 5.86 -2.42 6.65; Mo -2.84 0.09 -8.79; Mo -6.47 -1.40 -6.51; Mo 2.77 -0.27 -8.90; Mo 0.95 -2.65 -8.91; Mo 5.34 -4.04 -6.54; Mo -0.93 2.70 -8.92; Ta 4.56 -1.32 8.08; Mo -1.89 -2.40 -8.90; Mo 1.89 2.39 -8.91; Mo -5.56 -3.93 -6.54; Ta 2.61 4.18 8.05; N 0.02 -1.35 9.47; N -0.96 1.41 9.48; N 1.95 0.87 9.48; N 6.83 2.55 6.66; Mo -3.70 2.65 -8.76; N -2.91 -0.78 9.49; Mo 3.72 -2.93 -8.87; N 2.93 -1.87 9.49; Ta -5.19 3.09 8.10; N 0.99 3.62 9.47; Mo 4.64 2.13 -8.83; Mo 5.37 -0.41 -8.68; Mo -4.62 -2.56 -8.75; Ta -6.17 -1.86 8.11; Ta 6.50 0.89 8.11; Mo -5.61 -0.05 -8.81; Ta 5.53 3.65 8.10; N -3.89 1.98 9.51; N 1.30 -0.95 -10.36; N -1.54 -0.45 -10.39; N 0.36 1.78 -10.36; N -1.93 4.17 9.48; N 4.87 0.36 9.53; N 3.90 3.10 9.51; N -0.58 -3.21 -10.37; N 3.20 1.35 -10.35; Ta -1.26 -0.26 10.92; N -2.48 2.35 -10.46; Ta 1.61 -0.79 10.93; Mo -6.35 2.53 -8.75; N -4.87 -2.98 9.53; Ta 0.65 1.95 10.93; Mo 6.35 -2.80 -8.73; N -5.84 -0.21 9.55; N 2.26 -3.66 -10.34; N 4.14 -1.37 -10.34; N -3.44 -2.60 -10.47; N -4.40 0.18 -10.45; N 5.85 -2.40 9.54; Ta -2.23 2.50 10.95; Ta 3.54 1.47 10.95; Ta -3.19 -2.45 10.95; Ta -4.18 0.32 10.98; Ta -0.30 4.70 10.92; Ta 4.51 -1.27 10.97; Ta 2.58 4.20 10.93; N 6.16 0.82 -10.27; N 6.82 2.55 9.56; N -5.36 2.92 -10.46; N 5.12 -4.11 -10.33; N -6.37 -2.03 -10.39; Ta -5.17 3.08 11.01; Ta -6.15 -1.87 11.03; Ta 5.50 3.69 11.00; Ta 6.49 0.91 11.04"}, "run_times": ["relaxations with the learned potential PET-MAD, which propose the guest's sites, 3 runs (128 to 187 atoms): 60 to 576 s each on 16 vCPUs (AMD EPYC, Intel Xeon).", "r²SCAN relaxation, 18 runs (128 to 188 atoms): 151 to 4,107 s each on 8 vCPUs (AMD EPYC, Intel Xeon).", "r²SCAN single point, with a search for lower electronic states, in the DFT code, 3 runs (128 to 187 atoms): 35 to 198 s each on one H200.", "r²SCAN single point, with a search for lower electronic states, in the DFT code, 8 runs (128 to 187 atoms): 518 to 1,830 s each on 16 vCPUs (AMD EPYC, Intel Xeon).", "PBEsol stresses of the perfect crystal, for its lattice, in the DFT code (1 atoms): 5 s on 16 vCPUs (AMD EPYC).", "PBEsol single point, with a search for lower electronic states, in the DFT code, 3 runs (128 to 187 atoms): 269 to 1,437 s each on 16 vCPUs (AMD EPYC, Intel Xeon).", "RPBE stresses of the perfect crystal, for its lattice, in the DFT code (1 atoms): 4 s on 16 vCPUs (AMD EPYC).", "RPBE single point, with a search for lower electronic states, in the DFT code, 3 runs (128 to 187 atoms): 164 to 2,592 s each on 16 vCPUs (AMD EPYC, Intel Xeon).", "PBEsol single point, with a search for lower electronic states, in the DFT code, 2 runs (187 atoms): 28 to 43 s each on one H200.", "RPBE single point, with a search for lower electronic states, in the DFT code, 2 runs (187 atoms): 34 to 50 s each on one H200.", "r²SCAN relaxation (187 atoms): 22 s on one H200.", "r²SCAN relaxation, 12 runs (187 to 188 atoms): 426 to 2,897 s each on 16 vCPUs (AMD EPYC, Intel Xeon).", "r²SCAN relaxation, 2 runs (187 atoms): 22 to 26 s each on one H100.", "r²SCAN single point, with a search for lower electronic states, in the DFT code, 3 runs (187 to 188 atoms): 2,877 to 9,154 s each on 32 vCPUs (Intel Xeon).", "PBEsol single point, with a search for lower electronic states, in the DFT code, 3 runs (187 to 188 atoms): 52 to 57 s each on one H100.", "RPBE single point, with a search for lower electronic states, in the DFT code, 3 runs (187 to 188 atoms): 58 to 73 s each on one H100."]}